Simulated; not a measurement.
{"formula": "Ca2VH6", "space_group": "Fm-3m", "property": "magnetic ground state among collinear orders", "method": {"name": "r²SCAN", "program": "dft", "known_error": "On insulators without a U in our tests, it told rightly whether a magnet has a net moment or is an antiferromagnet in 124 of 135, missed measured ordered moments by 0.4 μB on average, and gave an order to 9 of 22 that really have none. Its competing phases and elements may have used any of our builds. Put on one zero, their energies agreed within 0.13 meV per atom in nine of ten, but about one magnetic run in fifty ended in another state."}, "notes": ["The moments are spins alone, and a site's is that within a sphere whose radius is about 0.4 of its atom's shortest bond."], "caution": "Some of these results are doubtful; see the notes after them.", "values": {"magnetic_order": "antiferromagnetic", "kind_of_order_is_decided_in_this_method": true, "net_moment_μB_per_formula_unit": 0.0, "site_moments_μB": {"V": [1.56, -1.56]}, "list_of_orders": [{"order": "the ground state's order (spins opposed in 2/3 of the V–V pairs at 5.16 Å and 1/3 at 7.29 Å)", "energy_meV_per_magnetic_atom": -22}, {"order": "spins opposed in 2/3 of the V–V pairs at 5.16 Å and none at 7.29 Å", "energy_meV_per_magnetic_atom": -21}, {"order": "spins opposed in half of the V–V pairs at 5.16 Å and all at 7.29 Å", "energy_meV_per_magnetic_atom": -16.7}, {"order": "parallel spins", "energy_meV_per_magnetic_atom": 0}]}, "structure": {"cell": {"a": 7.294}, "sites": [["Ca", "8c", 0.25, 0.25, 0.25], ["V", "4a", 0, 0, 0], ["H", "24e", 0.2455, 0, 0]], "relaxed_in": "r²SCAN", "starting_structure": "a calculated one from the Alexandria database"}, "ground_state": {"method": "r²SCAN", "program": "dft", "energy_above_hull_meV_per_atom": 4}, "notes_on_the_results": {"notes": ["By their coarse meshes of k-points, the list's energies can be several meV off.", "Spins are opposed in 2/3 of the V–V pairs at 5.16 Å and in 1/3 at 7.29 Å.", "This is the lowest state found from five collinear starts. The list's distances and energies, per V, are from rougher runs with fewer k-points, on the structure relaxed from parallel spins. With the full k-points, and relaxed only where that promised a gain, this state lies 22 meV per V below parallel spins. Relaxing this order promised next to no gain, so its structure is the one to which the parallel start relaxed. The list leaves out the state without moments, which lies at +1789.", "Without a U, the gap in r²SCAN of a compound with moments on an open d shell can be several times too narrow."]}}